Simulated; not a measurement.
{"formula": "La2RhTe", "space_group": "P2_1/m", "property": "electric field gradients and quadrupole couplings", "method": {"name": "r²SCAN+rVV10", "program": "dft", "known_error": "In our tests on 74 crystals, 83 quadrupole couplings of various elements lay typically 10% from the measured ones, and within 25% four times in five, though small ones can be far off."}, "notes": ["The gradients are for atoms at rest. Vzz is the tensor's principal value of largest size. A coupling is the size of eQVzz/h, for the isotope's tabulated quadrupole moment Q (Stone, IAEA, INDC(NDS)-0833, 2021). A site's number counts its element's sites in the structure's order.", "Spin–orbit coupling is left out, which can move the gradients at and beside Te. In our tests it moved some heavy elements' by next to nothing, and Bi's in Bi₂Se₃ by over half."], "caution": "Some of these results are doubtful; see the notes after them.", "structure": {"cell": {"a": 6.271, "b": 4.296, "c": 8.747, "beta": 96.48}, "sites": [["La", "2e", 0.21, 0.25, 0.1249], ["La", "2e", 0.2849, 0.25, 0.7046], ["Rh", "2e", 0.6893, 0.25, 0.0729], ["Te", "2e", 0.7662, 0.25, 0.5889]], "relaxed_in": "r²SCAN+rVV10", "starting_structure": "a calculated one from the Alexandria database"}, "values": {"sites": {"La1": {"Vzz_1e21_V_per_m2": 3.6, "asymmetry": 0.62, "Vzz_axis": "at 79° to its shortest bond (to Rh)", "isotope": "139La", "quadrupole_coupling_size_MHz": 18.0, "highest_NQR_line_MHz": 3.69}, "La2": {"Vzz_1e21_V_per_m2": 1.47, "asymmetry": 0.9, "Vzz_axis": "along b", "isotope": "139La", "quadrupole_coupling_size_MHz": 7.3, "highest_NQR_line_MHz": 1.43}, "Rh": {"Vzz_1e21_V_per_m2": -13.9, "asymmetry": 0.06}, "Te": {"Vzz_1e21_V_per_m2": 3.59, "asymmetry": 0.8}}}, "ground_state": {"method": "r²SCAN+rVV10", "program": "dft", "energy_above_hull_meV_per_atom": 61, "magnetic_order": "none"}, "notes_on_the_results": {"notes": ["At Rh and Te, a coarser mesh of k-points may change the gradient by up to a quarter, or by 0.04 × 10²¹ V/m² where it is small.", "Where the asymmetry is near 1, Vzz's sign and axis say little."]}, "run_times": {"this_property": ["r²SCAN+rVV10 single point with electric field gradients, 2 runs (8 atoms): 22 s (810 k-points) and 30 s (1,680 k-points) on 16 vCPUs (AMD EPYC)."]}}